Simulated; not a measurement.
{"formula": "Mg2Rh2PdZn5", "space_group": "P4/mbm", "property": "Bader charges", "method": {"name": "r²SCAN, with Bader's analysis of the density", "program": "our DFT code", "known_error": "In our tests on over 100 crystals, our DFT code's and VASP's mean charges of an element differed by 0.01 e in the median, and by about 0.3 e at most, in perchlorates, where our DFT code's match a calculation with all the electrons."}, "notes": ["A Bader charge is not an oxidation state: in a salt it's usually smaller, and in an alloy it also counts how the atoms share the space.", "Our own script averages the atoms' charges, and gives any maximum of the density on a bond between two like atoms of a non-metal or metalloid to those atoms.", "Electrons between the atoms, as in an electride, count as an atom's unless the density has a maximum there."], "values": {"mean_charges_e": {"Mg": 1.57, "Rh": -1.42, "Pd": -0.59, "Zn": 0.06}, "mean_basin_volumes_Å3": {"Mg": 6.2, "Rh": 22.6, "Pd": 20.2, "Zn": 15.3}}, "structure": {"cell": {"a": 8.903, "c": 3.892}, "sites": [["Mg", "4g", 0.1709, 0.6709, 0], ["Rh", "4g", 0.3752, 0.8752, 0], ["Pd", "2a", 0, 0, 0], ["Zn", "2c", 0, 0.5, 0.5], ["Zn", "8j", 0.0707, 0.1976, 0.5]], "relaxed_in": "r²SCAN", "starting_structure": "a calculated one from the Alexandria database"}, "ground_state": {"method": "r²SCAN", "program": "our DFT code", "energy_above_hull_meV_per_atom": 75, "magnetic_order": "none"}, "run_times": {"this_property": ["Our DFT code, r²SCAN single point with Bader charges (20 atoms, 288 k-points): 46 s on 16 vCPUs (Intel Xeon)."]}}